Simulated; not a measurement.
{"series": "Scattering at Pt2Si(112), under a thin layer or a sheet", "what_changes": "the layer", "about": "These values are gathered from the members' own records, and the series may have further members that aren't given here. A pair of members is compared in the methods that have both. The methods disagree on it if two put it in opposite orders, each by more than any stated margin, and it's otherwise too close to tell if one is within that margin. Signs are counted likewise. A percentage is null where the mean size is within the margin. Agreement between methods doesn't show that they're right.", "quantities": [{"quantity": "drift_lost", "methods_and_checks": ["Plane-wave PAW DFT in the DFT code gave the probabilities with which the face reflects each Bloch state at the Fermi level of a half-infinite crystal into each other one. Boltzmann's equation then gave what that costs a current along the face, with the crystal's own band velocities and one mean free path for all states. Nothing is fitted. Structures were relaxed in r²SCAN (with rVV10 under a sheet), in cells about 1 nm wide, but for steps and ordered layers. A learned potential first relaxed any defects and roughness, and annealed or melted any cover that was laid at random, which may have ordered. All methods share those structures. Faces and their endings were chosen by their geometry, and not by their energies. drift_lost is 0 for a face that keeps every electron's velocity along it, and 1 for a diffuse one, and it passes 1 where electrons are turned back. One minus it is the specularity that gives a thick film the same resistivity under Fuchs' boundary condition on this crystal's own Fermi surface. That isn't the one that the free-electron formula would fit, nor the share that keeps its wavevector. The added resistivity times the thickness is for one such face on a film that is much thicker than the mean free path, and doesn't depend on that path. Both are means over the current's directions in the face, unless one is named. A point defect's cross-section is the rise in drift_lost over the flat bare face's, times the area for each defect. The atoms are frozen. Left out are roughness on scales beyond the cell, any conduction by surface states or by a covering layer itself, collisions while an electron lingers at the face, and a thin film's own quantised bands. This method missed its lab check. The main method differed from 14 measured rises in resistivity of thin single-crystal films, of 6 elemental metals, by a factor of 1.8 on average (all too low), with a guessed roughness or cover and the other face diffuse. In the one magnet it was over fourfold too low. It differed from 12 measured effects of covering or roughening a face by a factor of 2.0 on average, and on differences between one metal's covers did hardly better than predicting none. Nearly all of those measurements are from one laboratory. No compound has a firm check. Earlier calculations of scattering at faces missed too. For adsorbates in eight small cells, a cutoff of 570 eV, a thicker slab and a denser self-consistent mesh each moved drift_lost by at most 1.5%, four times the summed k-points by at most 3% (but one bare face's by 7%), and a deeper and finer relaxation by at most 6%. Cells 1.5 times as wide moved it by at most 3% for four rough faces and by +13% for an oxidised one, and raised four lone adsorbates' cross-sections by 0 to 23%. A smearing of 0.2 eV can itself change a face's reflections. Quantum wave packets, in tight-binding models fitted to DFT, were run on wide unrelaxed films 4 to 10 nm thick, with a lifetime of 15 fs. Their rise over the bulk's resistivity was the following multiple of this model's for the same finite film: 1.07 to 1.4 for rough Cu(111) and Cu(100), 1.4 to 1.6 for rough Rh(111), 1.6 to 2.4 for rough Mo(100), 0.8 to 0.9 for flat Cu(111), 1.2 to 1.3 for flat Rh(111), and 1.6 to 1.9 for flat Mo(100). On flat Cu(100) they gave a rise of 2 to 4%, where this model gives under 0.5%."], "members": [{"member": "flat and bare", "r²SCAN": 0.789, "PBEsol": 0.78, "LAK": 0.801, "PBEsol+SOC": 0.813}, {"member": "a thin quenched layer of Al2O3", "r²SCAN": 0.859, "PBEsol": 0.85, "LAK": 0.865, "PBEsol+SOC": 0.866}, {"member": "a thin quenched layer of SiO2", "note": "Its two samples' drift_lost differs by 0.08.", "r²SCAN": 0.889, "PBEsol": 0.884, "LAK": 0.891, "PBEsol+SOC": 0.893}, {"member": "a thin quenched layer of TiN", "note": "So thin a layer of TiN can crystallise as it cools, and its scattering then hangs on how its count of atoms fits the cell. Sample 1 of the layer is at least partly crystalline: in its most ordered slice of 16 heavy atoms, the strongest Bragg peak off the normal is 0.95 of the way from that of random places to a lattice's.", "r²SCAN": 0.957, "PBEsol": 0.955, "LAK": 0.954, "PBEsol+SOC": 0.926}], "agreement": {"margin": 0.02, "all methods": {"on_each_member's_sign": {"agree": 4, "disagree": 0}, "on_each_pair's_order": {"agree": 6, "disagree": 0}}, "PBEsol against r²SCAN": {"on_each_member's_sign": {"agree": 4, "disagree": 0}, "on_each_pair's_order": {"agree": 6, "disagree": 0}, "mean_difference": -0.00625, "mean_absolute_difference_as_percent_of_the_mean_size": 0.7, "mean_absolute_difference_in_changes_between_members_as_percent_of_their_mean_size": 4.7}, "LAK against r²SCAN": {"on_each_member's_sign": {"agree": 4, "disagree": 0}, "on_each_pair's_order": {"agree": 6, "disagree": 0}, "mean_difference": 0.00425, "mean_absolute_difference_as_percent_of_the_mean_size": 0.7, "mean_absolute_difference_in_changes_between_members_as_percent_of_their_mean_size": 9.2}, "PBEsol+SOC against r²SCAN": {"on_each_member's_sign": {"agree": 4, "disagree": 0}, "on_each_pair's_order": {"agree": 6, "disagree": 0}, "mean_difference": 0.001, "mean_absolute_difference_as_percent_of_the_mean_size": 1.9, "mean_absolute_difference_in_changes_between_members_as_percent_of_their_mean_size": 31.5}}}]}